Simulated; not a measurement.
{"formula": "Zn4TeSe3", "space_group": "P-43m", "property": "point defect", "of": {"defect": "Al on Zn's site"}, "method": {"name": "r²SCAN+rVV10 supercell at one k-point, searched from several starting structures in PBEsol, corrected for its size, and set against HSE06's band edges, with the energies of the states that are stable or nearly so from a larger supercell of 96 atoms", "program": "VASP 6.6.1, with our DFT code for the band edges and the permittivity, and pydefect 0.10.1 for the correction", "known_error": "Twenty donors' levels were 0.15 eV from measured ones on average, but the seven deeper than 0.1 eV were 0.4 off and the worst 1.4; formation energies were 0.5 eV off for Schottky and Frenkel pairs, nearly all in halides, and a like calculation of neutral oxygen vacancies was 0.8 eV off; those tests had no larger supercell."}, "notes": ["Charges from +1 to −1 were calculated, in a supercell of 48 atoms whose images lie 10.0 Å apart. There, at one mean-value k-point, away from Γ, VASP relaxed ten defect structures with PBEsol, and then, with r²SCAN+rVV10, the best at each charge that the defect held. A relaxation stops, often at its first step in the second functional, once it is predicted to gain under 4 meV more in the first or 8 meV in the second, and that gain is counted. One that runs out of steps may have up to 50 meV left. The size correction (after Kumagai and Oba) uses a static permittivity of 9.7.", "Only the nearest neighbours are listed, so longer bonds may be left out.", "The remaining notes are on the crystal's structure and ground state.", "The gap in r²SCAN+rVV10 is typically 20 to 30% too narrow, by our tests.", "With spin–orbit coupling a gap in r²SCAN+rVV10 is usually too narrow, so it needn't be nearer the real one than the gap without."], "structure": {"cell": {"a": 5.754}, "sites": [["Zn", "4e", 0.2591, 0.2591, 0.2591], ["Te", "1a", 0, 0, 0], ["Se", "3c", 0, 0.5, 0.5]], "relaxed_in": "r²SCAN+rVV10", "starting_structure": "an ordered model of a disordered alloy, made by putting other elements into a structure from the Materials Project or the Crystallography Open Database and relaxing it with the learned potential PET-OMat"}, "values": {"host_band_gap_eV": 2.13, "stable_charges": [1, 0], "transition_levels": [{"charges": "+1/0", "above_valence_band_eV": 2.11, "below_conduction_band_eV": 0.02, "kind": "shallow donor"}], "formation_energy_with_fermi_level_at_valence_band_top_eV": {"+1": -1.18, "0": 0.93, "-1": 3.52}, "formation_energy_with_fermi_level_in_mid_gap_eV": -0.11, "growth_for_these_energies": {"favours_the_defect": "most", "chemical_potentials_from_elements_at_0_K_eV": {"Al": -0.1, "Zn": 0.0}, "in_equilibrium_with": ["the phases into which the crystal would decompose, in its place", "elemental Zn", "solid ZnTe from the Materials Project", "solid ZnAl₂Se₄ from the Materials Project"]}}, "ground_state": {"method": "r²SCAN+rVV10", "program": "our DFT code", "energy_above_hull_meV_per_atom": 20, "magnetic_order": "none"}, "notes_on_the_results": {"notes": ["Aligned by the mean electrostatic potential, HSE06's valence-band top lies 0.30 eV below r²SCAN+rVV10's, and its conduction-band bottom 0.26 eV above r²SCAN+rVV10's, whose gap is 1.57 eV with the supercell's settings. These values leave out spin–orbit coupling, which narrows the ground state's gap by 0.17 eV. Unless it is said below, a deep level stays put while those edges move, so its depth changes by that edge's shift.", "With r²SCAN+rVV10, VASP also relaxed the states that are stable or nearly so in a larger supercell, of 96 atoms whose images lie 14.1 Å apart, and corrected them likewise. That changed their energies by −0.01 eV at +1. The results include those changes, while the structures and any other state's energy are the first cell's. Counting from the valence-band top, the first cell alone gave (+1/0) shallow, about 0.021 eV from the conduction-band bottom by a hydrogen-like model.", "The level (+1/0) is shallow: no deeper state of its electron was found by a search that began in PBEsol, and a hydrogen-like model with a calculated band mass of 0.14 free-electron masses binds it by roughly 0.021 eV. No negative state was found to be stable in the gap (though the crossing (+1/−1) lies only 0.22 eV inside the conduction band).", "At a charge of +1, it has 3 Se at 2.42 Å and 1 Te at 2.58 Å, where Zn had 3 Se at 2.46 Å and 1 Te at 2.58 Å.", "At a charge of −1 it or the atoms near it can rearrange, but the best such structure that was found misses being stable by 0.47 eV where it comes nearest: it has 1 Zn at 2.45 Å, 3 Se at 2.51 Å and 1 Te at 2.89 Å, where Zn had 3 Se at 2.46 Å and 1 Te at 2.58 Å, and lies 0.6 Å off the site, and one Zn atom has moved 1.2 Å towards the defect's site.", "These energies put the crystal 20 meV per atom above its competing phases of other formulas, which is within the functional's error, so it is taken as level with them, which narrows the chemical potentials' range or fixes them.", "With the Fermi level less than 1.18 eV above the valence-band top its energy is below zero, so it would form until it had pushed the Fermi level back."]}, "run_times": {"this_property": ["Our DFT code, r²SCAN single point, 2 runs (8 atoms): 8 s (54 k-points) and 8 s (256 k-points) on 4 vCPUs (AMD EPYC).", "Our DFT code, r²SCAN single point with band energies, 3 runs (8 atoms): from 7 s (54 k-points, bands at 3 k-points) to 10 s (54 k-points, bands at 36 k-points) on 4 vCPUs (AMD EPYC), summing to 25 s.", "Our DFT code, HSE06 single point (8 atoms, 54 k-points): 17 s on 16 vCPUs (AMD EPYC).", "Our DFT code, r²SCAN DFPT Γ-point phonons, permittivity and Born charges with their ground state (8 atoms, 5×5×5 k-mesh, 7×7×7 k-mesh for the density and further k-points of its own for the field's response): 40 s on 16 vCPUs (AMD EPYC).", "pydefect, finite-size charge corrections, 15 runs: 2 to 4 s each on 4 vCPUs (AMD EPYC), summing to 39 s.", "Its runs, timed or not, include those on the perfect crystal, and any on an element, but not those behind its hull of competing phases."]}}